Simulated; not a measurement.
{"material": "CuAl2", "structure_type": "θ phase", "space_group": "I4/mcm (140)", "method": "Plane-wave PAW DFT, on a perfect, fully ordered crystal. r²SCAN, PBEsol and RPBE each relaxed it at 0 K within its space group, and searched its primitive cell for a lower electronic or magnetic state. Each keeps its own lattice. The main method is r²SCAN, whose lattice and moments any further method takes, with no such search. Spin–orbit coupling is left out unless it's named. Each film or square line is a flawless single crystal at 295 K, with the bulk's bands, and with walls that are assumed to scatter every electron diffusely. Grain boundaries, liners, surface states and confinement are left out, so the narrowest widths only show that model's limit. It's solved in the relaxation-time approximation, in which each state takes the transport time of the nearest patch of the Fermi surface in the bulk's full Boltzmann solution for scattering by phonons. A mean is over 192 evenly spread orientations, as for long grains in series.", "lab_check": "This model passed its lab check on elemental metals' films. With diffuse faces the main method differed from 16 measured rises in resistivity of thin single-crystal films, of 6 elemental metals and nearly all from one laboratory, by 39% on average (12 too low), where our limit for passing is 50%, and gave about half of the one magnet's. It differed from 12 less certain values by a factor of 1.5 on average. An earlier study of this model missed a stricter limit on more films. Lines are unchecked. No compound has a firm check.", "conventional_cell_by_method": {"r²SCAN": {"a_A": 6.0014, "c_A": 4.7997}, "PBEsol": {"a_A": 6.0002, "c_A": 4.817}, "RPBE": {"a_A": 6.1073, "c_A": 4.9126}}, "primitive_cell_in_r²SCAN": {"vectors_A": [[-3.0007, 3.0007, 2.3999], [3.0007, -3.0007, 2.3999], [3.0007, 3.0007, -2.3999]], "fractional_sites": [["Cu", 0.25, 0.25, 0.0], ["Cu", 0.75, 0.75, 0.0], ["Al", 0.6592, 0.1592, 0.8185], ["Al", 0.3408, 0.8408, 0.1815], ["Al", 0.1592, 0.3408, 0.5], ["Al", 0.8408, 0.6592, 0.5]]}, "largest_difference_from_a_fuller_solution_on_the_Cartesian_axes_at_5_to_20_nm_percent": {"r²SCAN": 1.3, "PBEsol": 1.3, "RPBE": 1.2}, "widths_nm": [2, 3, 4, 5, 7, 10, 15, 20, 30, 50], "mean_resistivity_uohm_cm": {"r²SCAN": {"bulk": 5.43, "film": [21.9, 17.0, 14.4, 12.8, 10.9, 9.32, 8.04, 7.38, 6.7, 6.16], "line": [44.1, 31.4, 25.1, 21.2, 16.7, 13.3, 10.6, 9.29, 7.94, 6.88]}, "PBEsol": {"bulk": 5.01, "film": [20.7, 16.1, 13.6, 12.1, 10.2, 8.72, 7.5, 6.87, 6.22, 5.71], "line": [42.2, 30.0, 23.8, 20.1, 15.8, 12.6, 10.0, 8.71, 7.41, 6.4]}, "RPBE": {"bulk": 5.57, "film": [21.6, 16.8, 14.3, 12.7, 10.8, 9.29, 8.06, 7.42, 6.77, 6.26], "line": [43.0, 30.7, 24.5, 20.8, 16.4, 13.1, 10.5, 9.25, 7.95, 6.94]}}, "least_and_most_of_the_orientations_tried_in_r²SCAN_uohm_cm": {"film": {"5 nm": [9.8, 18.9], "10 nm": [7.87, 12.1], "20 nm": [6.74, 8.57]}, "line": {"5 nm": [17.9, 25.9], "10 nm": [11.8, 15.5], "20 nm": [8.58, 10.3]}}, "by_top_face_in_r²SCAN_uohm_cm": {"(001), with the current along [100]": {"film": {"5 nm": 18.9, "10 nm": 12.1, "20 nm": 8.57}, "line": {"5 nm": 25.8, "10 nm": 15.5, "20 nm": 10.3}}, "(001), with the current at right angles to [100]": {"film": {"5 nm": 18.9, "10 nm": 12.1, "20 nm": 8.57}, "line": {"5 nm": 25.8, "10 nm": 15.5, "20 nm": 10.3}}, "(100), with the current along [001]": {"film": {"5 nm": 12.3, "10 nm": 8.95, "20 nm": 7.11}, "line": {"5 nm": 18.4, "10 nm": 12.1, "20 nm": 8.77}}, "(100), with the current at right angles to [001]": {"film": {"5 nm": 13.2, "10 nm": 9.67, "20 nm": 7.64}, "line": {"5 nm": 25.8, "10 nm": 15.5, "20 nm": 10.3}}, "(110), with the current along [001]": {"film": {"5 nm": 10.6, "10 nm": 8.34, "20 nm": 6.9}, "line": {"5 nm": 17.9, "10 nm": 11.8, "20 nm": 8.58}}, "(110), with the current at right angles to [001]": {"film": {"5 nm": 12.6, "10 nm": 9.41, "20 nm": 7.52}, "line": {"5 nm": 25.4, "10 nm": 15.4, "20 nm": 10.3}}, "(101), with the current along [11-1]": {"film": {"5 nm": 12.0, "10 nm": 8.86, "20 nm": 7.16}, "line": {"5 nm": 18.9, "10 nm": 12.4, "20 nm": 8.94}}, "(101), with the current at right angles to [11-1]": {"film": {"5 nm": 12.7, "10 nm": 9.27, "20 nm": 7.39}, "line": {"5 nm": 20.2, "10 nm": 13.0, "20 nm": 9.26}}, "(111), with the current along [10-1]": {"film": {"5 nm": 12.7, "10 nm": 9.12, "20 nm": 7.21}, "line": {"5 nm": 20.7, "10 nm": 12.9, "20 nm": 9.06}}, "(111), with the current at right angles to [10-1]": {"film": {"5 nm": 13.4, "10 nm": 9.55, "20 nm": 7.49}, "line": {"5 nm": 19.9, "10 nm": 12.9, "20 nm": 9.21}}}, "mean_resistivity_of_a_10_nm_line": {"range_across_methods_as_percent_of_their_mean": 5.8, "over_copper's_in_the_same_functional": {"r²SCAN": 1.64, "PBEsol": 1.57, "RPBE": 1.51}}, "mean_resistivity_of_a_5_nm_line": {"range_across_methods_as_percent_of_their_mean": 5.1, "over_copper's_in_the_same_functional": {"r²SCAN": 1.46, "PBEsol": 1.4, "RPBE": 1.35}}, "run_times": ["r²SCAN relaxation of the crystal, with a search for lower electronic states, in the DFT code (6 atoms): 178 s on 16 vCPUs (AMD EPYC).", "PBEsol relaxation of the crystal, with a search for lower electronic states, in the DFT code (6 atoms): 71 s on 32 vCPUs (AMD EPYC).", "RPBE relaxation of the crystal, with a search for lower electronic states, in the DFT code (6 atoms): 65 s on 32 vCPUs (AMD EPYC).", "r²SCAN phonons and phonon-limited resistivity, in the DFT code (6 atoms): 1,043 s on 32 vCPUs (AMD EPYC).", "PBEsol phonons and phonon-limited resistivity, in the DFT code (6 atoms): 491 s on 32 vCPUs (AMD EPYC).", "RPBE phonons and phonon-limited resistivity, in the DFT code (6 atoms): 509 s on 32 vCPUs (AMD EPYC)."]}